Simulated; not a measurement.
{"formula": "BaAl3Si", "space_group": "I4mm", "property": "plasma frequency and Fermi velocity", "method": {"name": "r²SCAN", "program": "The DFT code and BoltzTraP2 26.3.1", "known_error": "In our tests on 28 metals, its plasma frequencies missed the measured ones by 13% in the median and were mostly too high, most of all in the magnets Fe and FeSn, at 1.7 and 2.6 times the measured."}, "notes": ["BoltzTraP2 interpolated the bands from 399 irreducible k-points. The sums over the Fermi surface are at 300 K, without spin–orbit coupling. The plasma frequency is Drude's, unscreened. All electrons are taken to have one mean free path λ, which isn't calculated. Correlations that make electrons heavier are left out."], "values": {"plasma_frequency_eV": 4.28, "rms_fermi_velocity_1e5_m_per_s": 7.02, "resistivity_times_mean_free_path_1e-16_ohm_m2": 20.6, "lowest_plasma_frequency_eV": 2.65, "highest_plasma_frequency_eV": 4.89, "resistivity_times_mean_free_path_along_best_axis_1e-16_ohm_m2": 16.6, "resistivity_times_mean_free_path_along_worst_axis_1e-16_ohm_m2": 40.6}, "structure": {"cell": {"a": 4.579, "c": 10.721}, "sites": [["Ba", "2a", 0, 0, 0], ["Al", "2a", 0, 0, 0.3755], ["Al", "4b", 0, 0.5, 0.2451], ["Si", "2a", 0, 0, 0.621]], "relaxed_in": "r²SCAN", "starting_structure": "a calculated one from the Alexandria database"}, "ground_state": {"method": "r²SCAN", "program": "dft", "energy_above_hull_meV_per_atom": 48, "magnetic_order": "none"}, "notes_on_the_results": {"notes": ["The plasma frequency is 4.89 eV in the ab plane and 2.65 along c, with a root mean square of 4.28. On their own k-mesh, these sums have 0.32 states per eV and atom at the Fermi level.", "The resistivity times λ is 16.6 × 10⁻¹⁶ Ω m² in the ab plane and 40.6 along c, with a harmonic mean of 20.6."]}, "run_times": {"this_property": ["r²SCAN single point with band energies, 4 runs (5 atoms, 400 k-points): from 10 s (bands at 320 k-points) to 44 s (bands at 180 k-points) on 4 vCPUs, summing to 1.9 min.", "r²SCAN single point with band energies (5 atoms, 400 k-points, bands at 399 k-points): 6 s on 16 vCPUs (Intel Xeon).", "BoltzTraP2, band interpolation and Boltzmann transport, 3 runs (5 atoms, 4 bands): from 9 s (399 irreducible k-points) to 11 s (180 irreducible k-points) on 4 vCPUs, summing to 30 s.", "Together these used 11 vCPU-minutes."]}}